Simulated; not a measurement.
{"formula": "ZrCuGeP", "space_group": "P4/nmm", "property": "plasma frequency and Fermi velocity", "method": {"name": "r²SCAN", "program": "The DFT code and BoltzTraP2 26.3.1", "known_error": "In our tests on 28 metals, its plasma frequencies missed the measured ones by 13% in the median and were mostly too high, most of all in the magnets Fe and FeSn, at 1.7 and 2.6 times the measured."}, "notes": ["BoltzTraP2 interpolated the bands from 2639 irreducible k-points. The sums over the Fermi surface are at 300 K, without spin–orbit coupling. The plasma frequency is Drude's, unscreened. All electrons are taken to have one mean free path λ, which isn't calculated. Correlations that make electrons heavier are left out."], "values": {"plasma_frequency_eV": 2.99, "rms_fermi_velocity_1e5_m_per_s": 6.9, "resistivity_times_mean_free_path_1e-16_ohm_m2": 39.7, "lowest_plasma_frequency_eV": 1.88, "highest_plasma_frequency_eV": 3.42, "resistivity_times_mean_free_path_along_best_axis_1e-16_ohm_m2": 31.9, "resistivity_times_mean_free_path_along_worst_axis_1e-16_ohm_m2": 77.1}, "structure": {"origin_choice": 2, "cell": {"a": 3.636, "c": 9.502}, "sites": [["Zr", "2c", 0.25, 0.25, 0.2665], ["Cu", "2a", 0.75, 0.25, 0], ["Ge", "2b", 0.75, 0.25, 0.5], ["P", "2c", 0.25, 0.25, 0.8331]], "relaxed_in": "r²SCAN", "starting_structure": "a calculated one from the Alexandria database"}, "ground_state": {"method": "r²SCAN", "program": "dft", "energy_above_hull_meV_per_atom": 22, "magnetic_order": "none"}, "notes_on_the_results": {"notes": ["The plasma frequency is 3.42 eV in the ab plane and 1.88 along c, with a root mean square of 2.99. On their own k-mesh, these sums have 0.11 states per eV and atom at the Fermi level.", "The resistivity times λ is 31.9 × 10⁻¹⁶ Ω m² in the ab plane and 77.1 along c, with a harmonic mean of 39.7."]}, "run_times": {"this_property": ["r²SCAN single point with band energies, 2 runs (8 atoms, 384 k-points): 10 s (bands at 72 k-points) and 13 s (bands at 165 k-points) on 4 vCPUs (AMD EPYC).", "r²SCAN single point with band energies, 8 runs (8 atoms, 384 k-points): from 7 s (bands at 320 k-points) to 18 s (bands at 1,319 k-points) on 16 vCPUs (AMD EPYC), summing to 94 s.", "BoltzTraP2, band interpolation and Boltzmann transport, 5 runs (8 atoms, 4 bands): from 4 s (72 irreducible k-points) to 45 s (2,639 irreducible k-points) on 4 vCPUs (Intel Xeon), summing to 75 s.", "Together these used 32 vCPU-minutes."]}}